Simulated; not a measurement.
{"formula": "SrCaSe2", "space_group": "P4/nmm", "property": "point defect", "of": {"defect": "La on Ca's site"}, "method": {"name": "HSE06 supercell at one k-point, with the atoms held where r²SCAN+rVV10 left them after a search in PBEsol, and corrected for its size", "program": "VASP 6.6.1, with our DFT code for the band gap and the permittivities, and pydefect 0.10.1 for the correction"}, "notes": ["Charges from +1 to −3 were calculated, in a supercell of 48 atoms whose images lie 9.6 Å apart. There, at one mean-value k-point, away from Γ, VASP relaxed 18 defect structures with PBEsol, and then, with r²SCAN+rVV10, the best at each charge that the defect held. A relaxation stops, often at its first step in the second functional, once it is predicted to gain under 4 meV more in the first or 8 meV in the second, and that gain is counted. One that runs out of steps may have up to 50 meV left. The size correction (after Kumagai and Oba) uses a static permittivity of 10.7 to 11.3 by axis.", "Only the nearest neighbours are listed, so longer bonds may be left out.", "The remaining notes are on the crystal's structure and ground state.", "The gap in r²SCAN+rVV10 is typically 20 to 30% too narrow, by our tests."], "caution": "Some of these results are doubtful; see the notes after them.", "values": {"host_band_gap_eV": 2.99, "stable_charges": [1, 0], "further_charges_may_be_stable": true, "transition_levels": [{"charges": "+1/0", "above_valence_band_eV": 2.95, "below_conduction_band_eV": 0.04, "kind": "shallow donor"}]}, "structure": {"origin_choice": 2, "cell": {"a": 4.31, "c": 12.135}, "sites": [["Sr", "2c", 0.25, 0.25, 0.1284], ["Ca", "2c", 0.25, 0.25, 0.6216], ["Se", "2c", 0.25, 0.25, 0.3809], ["Se", "2c", 0.25, 0.25, 0.8688]], "relaxed_in": "r²SCAN+rVV10", "starting_structure": "a calculated one from the Open Quantum Materials Database"}, "ground_state": {"method": "r²SCAN+rVV10", "program": "our DFT code", "energy_above_hull_meV_per_atom": 20, "magnetic_order": "none"}, "notes_on_the_results": {"notes": ["VASP then ran HSE06 on three of the defect's structures and on the perfect cell, with the atoms held. Those are the states that were stable in r²SCAN or might become so, with any other spin that lay lowest in PBEsol but that neither of the two could hold, and the hybrid hasn't tested any other charge. The valence-band top is the perfect cell's highest level, moved by r²SCAN's step from its k-point to the true top, and the gap of 3.0 eV is HSE06's by our DFT code.", "As the Fermi level rises through the gap, the defect's charge goes from +1 to 0. (+1/0) is shallow: no deeper state of its electron was found, and a hydrogen-like model with a calculated band mass of 0.39 free-electron masses binds it by roughly 0.043 eV. No negative state was found to be stable in the gap (though the crossing (+1/−1) lies only 0.18 eV inside the conduction band).", "Counting from the valence-band top, the study from r²SCAN+rVV10's energies, in the same gap, has (+1/0) shallow, about 0.043 eV from the conduction-band bottom by a hydrogen-like model.", "At a charge of +1, it has 6 Se at 2.94 to 3.03 Å, where Ca had 6 Se at 2.92 to 3.05 Å.", "Where La has a partly filled d or f shell, its levels are less sure, since its structures and spins come from semilocal functionals, and a hybrid too can misplace such a shell. At a charge of −1 the extra electrons spread widely from each of the search's usual starting structures that settled in PBEsol, whose conduction band lies too low. So four distorted starting structures were relaxed again at a k-point where that band lies 0.38 eV higher. None gave a settled structure with those electrons localised in the gap. A DX centre isn't ruled out.", "A shallow level's depth isn't the hybrid's own, since the model takes its mass and permittivity from the study in r²SCAN. HSE06 often makes so wide a gap too narrow, by a few tenths of an eV or, in the widest, by over 2 eV, so levels may lie further from one edge or both than is given, and one just inside the true gap may be missed.", "The remaining notes are on the crystal's structure and ground state.", "Another structure of this formula, one from Alexandria in space group R-3m, lies 10 meV per atom below the crystal."], "on_the_method": {"known_error": "Twenty donors' levels were 0.13 eV from measured ones on average, but the eight deeper than 0.1 eV were 0.3 off and the worst 1.2."}}, "run_times": {"this_property": ["Our DFT code, r²SCAN single point, 2 runs (8 atoms): 6 s (50 k-points) and 8 s (243 k-points) on 4 vCPUs (AMD EPYC).", "Our DFT code, r²SCAN single point with band energies, 4 runs (8 atoms): from 6 s (50 k-points, bands at 5 k-points) to 13 s (50 k-points, bands at 40 k-points) on 4 vCPUs (AMD EPYC), summing to 35 s.", "Our DFT code, HSE06 single point with band energies (8 atoms, 50 k-points, bands at 2 k-points): 43 s on 16 vCPUs (AMD EPYC).", "Our DFT code, r²SCAN DFPT Γ-point phonons, permittivity and Born charges with their ground state (8 atoms, 100 k-points, further k-points of its own for the field's response): 31 s on 16 vCPUs (AMD EPYC).", "pydefect, finite-size charge corrections, 22 runs: 2 to 3 s each on 4 vCPUs, summing to 49 s.", "Its runs, timed or not, include those on the perfect crystal, and the semilocal search for the defect's structures."]}}